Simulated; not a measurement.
{"material": "P6₃/mmc BN(0001) on monolayer GaSe", "what": "A dielectric film's permittivity, and the inverse capacitance of its ideal interface, calculated in r²SCAN+rVV10", "check_against_measurements": "The interface capacitance from this method failed its check against measurements, so it is only an ideal, abrupt interface's and shouldn't be taken for a real device's. On six measured capacitors it did worse than guessing, being about 60 m²/F too low for two of amorphous Al₂O₃, for which sapphire stood in, and from 7 too low to 9 too high for the others. The permittivities were far better than guessing, but also missed the bars that were set beforehand: the static one through a few crystals with soft modes, and the electronic one narrowly.", "cell": {"method": "Both lattices are from r²SCAN+rVV10 in VASP, and the channel is strained to fit the film. This is the pair's smallest fit, whose faces needn't be those that would grow. The learned potential PET-MAD, with D3's dispersion, relaxed 32 placings and chose the endings and how the two lie, on a thicker channel that was then cut to one layer. r²SCAN+rVV10 in our DFT code then relaxed the stack to 0.01 eV/Å, within any symmetry that it nearly had, and with the channel's furthest plane of atoms held where that potential left it. The DFT runs have no spin. It wasn't searched for unstable modes, and nothing tests whether the two would react.", "film": {"bulk_lattice_lengths_A": [2.502, 2.502, 6.471], "atoms": 112, "thickness_between_outer_atoms_A": 22.9, "plane_at_the_interface_before_relaxing": "7 B and 7 N"}, "channel": {"bulk_lattice_lengths_A": [3.76, 3.76, 16.028], "atoms": 12, "thickness_between_outer_atoms_A": 4.7, "plane_at_the_interface_before_relaxing": "3 Se", "strain_in_the_plane": "+1.7% and +1.7%"}, "shortest_distance_across": "3.49 Å, from the channel's Se to the film's B"}, "definitions": "The permittivity is along the film's normal. For a film of thickness t, 1/C per area is t/(ε ε₀) plus this one interface's inverse capacitance, and a capacitor's other interface adds its own. t counts from where the film would begin if all its atoms had the density of its middle, and each Å by which that plane is moved into the film adds 11.29/ε m²/F. A negative value only means that the film acts thinner than t. The added oxide thickness is the same quantity in Å of SiO₂. The channel's quantum capacitance is left out, and is a further term in series, which can be far larger. Here t counts from 1.83 Å above the channel's highest atom. Our DFT code's own output counts t from the input's dielectric_boundary, midway between the two sides, so it prints another value.", "with_relaxed_ions": {"method": "r²SCAN+rVV10, on 6×6 k-points with 0.026 eV of Fermi–Dirac smearing. A charged sheet over the film draws in 3×10¹² electrons per cm², and the values come from a straight line through the potential's change in the film. The ions relax in its field, at 0 K, with the film free along its normal and in shear but clamped in its plane. Constant forces cancel those that the first relaxation left.", "program": "Our DFT code (PAW, 500 eV)", "known_error": "The permittivity was a median of 4% from measurements at room temperature, on 39 crystals, but four of the five measured above 30 came out 18 to 110% too high. The inverse capacitance failed its check, and in trials on about 40 stacks a thicker film, a tighter relaxation or an electrode's finer k-mesh moved it by up to 0.8 m²/F, but for one that then fell into another structure.", "errors_from_the_lines_bend_and_any_leak_alone": {"permittivity": 0.003, "inverse_capacitance_m2_per_F": 0.04}, "static_permittivity": 3.26, "inverse_interface_capacitance_m2_per_F": 8.4, "added_oxide_thickness_A": 2.9}, "with_frozen_ions": {"method": "r²SCAN+rVV10, on 6×6 k-points with 0.026 eV of Fermi–Dirac smearing. A charged sheet over the film draws in 3×10¹² electrons per cm², and the values come from a straight line through the potential's change in the film. The ions are frozen.", "program": "Our DFT code (PAW, 500 eV)", "known_error": "The permittivity was 5% too high on average, against 36 measured crystals. This inverse capacitance wasn't compared with measurements. A k-mesh twice as fine moved it by up to 0.3 m²/F on ten electrodes. VASP repeated it within 0.5 on five of the six stacks that had a value in both codes.", "errors_from_the_lines_bend_and_any_leak_alone": {"permittivity": 0.001, "inverse_capacitance_m2_per_F": 0.03}, "electronic_permittivity": 2.73, "inverse_interface_capacitance_m2_per_F": 8.7, "added_oxide_thickness_A": 3.0}, "bulk_crystal": {"method": "The dielectric response of the film's bulk crystal in r²SCAN+rVV10, along the film's normal, at 0 K and in a fixed cell", "program": "our DFT code", "known_error": "Against measurements, the electronic value was 5% too high on average (41 crystals). The static one was a median of 5% off (43), but up to 60% too high where a mode is soft, and over three times too high in rutile.", "pressure_at_this_lattice_GPa": -0.4, "static_permittivity": 3.34, "electronic_permittivity": 2.77}, "structure": {"about": "As relaxed above. The first 112 atoms are the film's.", "cell_in_the_plane_A": [[-1.251, 6.501], [-5.005, -4.334]], "symbols": "B N B N B N B N B N B N B N B N B N B N B N B N B N B N B N B N B N B N B N B N B N B N B N B N B N B N B N B N B N B N B N B N B N B N B N B N B N B N B N B N B N B N B N B N B N B N B N B N B N B N B N B N B N B N B N B N Se Ga Ga Se Se Ga Ga Se Se Ga Ga Se", "positions_A": "-3.77 -0.81 37.05; -2.52 -1.53 37.05; -2.52 -1.53 33.76; -3.77 -0.81 33.76; -3.77 -0.81 30.49; -2.52 -1.53 30.49; -2.53 -1.54 27.22; -3.78 -0.81 27.22; -3.78 -0.81 23.96; -2.53 -1.54 23.96; -2.53 -1.54 20.69; -3.78 -0.82 20.69; -3.79 -0.82 17.42; -2.54 -1.54 17.42; -2.54 -1.54 14.15; -3.79 -0.82 14.16; -5.02 1.36 37.05; -3.77 0.64 37.05; -3.77 0.64 33.76; -5.02 1.36 33.76; -5.02 1.36 30.49; -3.77 0.63 30.49; -3.78 0.63 27.22; -5.03 1.35 27.22; -5.03 1.35 23.96; -3.78 0.63 23.96; -3.78 0.63 20.69; -5.04 1.35 20.69; -5.04 1.35 17.42; -3.79 0.63 17.42; -3.79 0.63 14.14; -5.04 1.35 14.14; -2.52 1.36 37.05; -1.27 0.64 37.05; -1.27 0.64 33.76; -2.52 1.36 33.76; -2.52 1.36 30.49; -1.27 0.63 30.49; -1.27 0.63 27.22; -2.53 1.35 27.22; -2.53 1.35 23.96; -1.28 0.63 23.96; -1.28 0.63 20.69; -2.53 1.35 20.69; -2.54 1.35 17.42; -1.29 0.63 17.42; -1.29 0.63 14.15; -2.54 1.35 14.14; -3.77 3.53 37.05; -2.52 2.81 37.05; -2.52 2.80 33.76; -3.77 3.53 33.76; -3.77 3.52 30.49; -2.52 2.80 30.49; -2.53 2.80 27.22; -3.78 3.52 27.22; -3.78 3.52 23.96; -2.53 2.80 23.96; -2.53 2.80 20.69; -3.78 3.52 20.69; -3.79 3.52 17.42; -2.54 2.79 17.42; -2.54 2.79 14.14; -3.79 3.52 14.15; -5.02 -2.97 37.05; -5.02 2.81 37.05; -5.02 2.80 33.76; -5.02 -2.98 33.76; -5.02 -2.98 30.49; -5.02 2.80 30.49; -5.03 2.80 27.22; -5.03 -2.98 27.22; -5.03 -2.98 23.96; -5.03 2.80 23.96; -5.04 2.80 20.69; -5.04 -2.98 20.69; -5.04 -2.98 17.42; -5.04 2.79 17.42; -5.04 2.79 14.16; -5.04 -2.99 14.18; -1.27 3.53 37.05; -5.02 -1.53 37.05; -5.02 -1.53 33.76; -1.27 3.53 33.76; -1.27 3.52 30.49; -5.02 -1.53 30.49; -5.03 -1.54 27.22; -1.27 3.52 27.22; -1.28 3.52 23.96; -5.03 -1.54 23.96; -5.04 -1.54 20.69; -1.28 3.52 20.69; -1.29 3.52 17.42; -5.04 -1.54 17.42; -5.04 -1.54 14.17; -1.29 3.52 14.15; -1.27 -0.81 37.05; -1.27 4.97 37.05; -1.27 4.97 33.76; -1.27 -0.81 33.76; -1.27 -0.81 30.49; -1.27 4.97 30.49; -1.27 4.97 27.22; -1.27 -0.81 27.22; -1.28 -0.81 23.96; -1.28 4.96 23.96; -1.28 4.96 20.69; -1.28 -0.82 20.69; -1.29 -0.82 17.42; -1.29 4.96 17.42; -1.29 4.96 14.14; -1.29 -0.82 14.13; -4.94 -3.50 6.00; -5.78 0.84 7.13; -5.78 0.84 9.56; -4.94 -3.50 10.69; -2.44 3.73 6.00; -2.02 1.56 7.13; -2.02 1.56 9.56; -2.44 3.73 10.69; -3.69 0.12 6.00; -3.27 -2.05 7.13; -3.27 -2.05 9.56; -3.69 0.12 10.69"}, "run_times": ["structure search with the learned potential PET-MAD and D3 (136 atoms): 583 s on 16 vCPUs (AMD EPYC).", "r²SCAN+rVV10 relaxation of the stack in our DFT code (124 atoms): 332 s on 16 vCPUs (AMD EPYC).", "r²SCAN+rVV10 gating of the stack with frozen ions in our DFT code (124 atoms): 981 s on 16 vCPUs (Intel Xeon).", "r²SCAN+rVV10 gating of the stack with relaxed ions in our DFT code (124 atoms): 1,309 s on 32 vCPUs (AMD EPYC).", "r²SCAN+rVV10 dielectric response of the bulk crystal in our DFT code (4 atoms): 15 s on 16 vCPUs (AMD EPYC)."]}